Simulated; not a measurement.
{"material": "amorphous As₃₅Sb₁₂Te₅₃", "nominal_atomic_percent": {"As": 35.0, "Sb": 12.0, "Te": 53.0}, "how_its_cells_were_made": "A learned potential (a NEP) cooled 6 melts of about 100 atoms (starting temperature 1200 K) at 0.7 K/ps, under 0.3 GPa, and another, PET-MAD, annealed them. VASP, in r²SCAN+rVV10 without spin, then relaxed each glass's atoms and volume at 0 K. The melts were cooled under a load, which was chosen to bring six trial glasses near their measured densities. So fast a quench leaves more disorder than a real glass has, and the composition may really crystallise or unmix.", "cell": "Number 3 of 6. One cell's values scatter about the glass's.", "atoms_in_the_cell": {"As": 34, "Sb": 12, "Te": 52}, "structure": {"method": "A learned potential's quench, last relaxed in r²SCAN+rVV10 by our DFT code.", "cubic_cell_side_angstrom": 14.872, "positions_angstrom": {"As": [[13.01, 3.85, 5.69], [10.58, 0.91, 1.92], [2.96, 7.07, 11.27], [8.74, 0.23, 10.06], [3.19, 9.37, 0.15], [12.79, 4.26, 3.25], [4.33, 6.16, 0.07], [8.23, 12.44, 0.11], [8.5, 8.49, 12.9], [6.05, 3.36, 7.38], [0.59, 2.28, 7.69], [11.36, 11.01, 10.68], [10.22, 11.51, 2.99], [1.31, 5.67, 8.71], [6.05, 0.48, 13.86], [9.11, 13.32, 11.74], [12.56, 7.26, 4.37], [3.07, 7.4, 8.84], [2.49, 3.86, 7.5], [12.43, 10.48, 2.49], [0.33, 12.26, 10.1], [6.34, 11.41, 13.76], [0.09, 9.81, 10.24], [2.23, 13.0, 11.52], [9.02, 9.7, 4.24], [9.16, 10.25, 6.68], [4.75, 13.27, 13.6], [1.2, 10.21, 1.38], [2.08, 7.2, 14.64], [4.41, 12.86, 1.14], [8.36, 14.51, 13.7], [0.14, 2.49, 5.28], [12.09, 9.21, 12.21], [7.75, 4.69, 12.93]], "Sb": [[9.08, 2.5, 4.58], [11.88, 5.01, 13.63], [3.33, 0.35, 1.86], [5.14, 10.8, 6.27], [2.17, 0.12, 7.78], [10.95, 1.22, 12.97], [7.35, 6.48, 5.21], [14.72, 4.05, 10.89], [12.55, 6.85, 8.65], [1.67, 9.54, 8.06], [13.27, 14.74, 4.53], [1.57, 12.12, 4.52]], "Te": [[6.2, 14.76, 9.52], [1.9, 4.42, 4.93], [7.28, 8.52, 7.31], [10.26, 4.84, 3.13], [3.27, 8.79, 5.12], [13.05, 1.82, 2.17], [3.69, 4.23, 1.74], [13.51, 2.66, 13.29], [10.21, 13.68, 8.37], [0.91, 7.64, 2.09], [3.88, 4.67, 10.67], [3.88, 4.02, 13.46], [9.87, 2.8, 0.16], [8.76, 6.45, 14.6], [5.08, 5.68, 6.69], [7.16, 6.33, 10.94], [11.68, 14.08, 0.27], [2.22, 1.02, 14.28], [6.84, 3.81, 3.28], [10.5, 9.93, 14.15], [5.32, 7.85, 3.45], [2.94, 10.17, 12.54], [1.01, 13.23, 13.86], [12.53, 3.95, 9.13], [3.87, 11.17, 8.82], [12.48, 0.07, 9.61], [10.07, 7.9, 10.92], [6.83, 13.49, 2.09], [5.17, 8.33, 11.97], [13.93, 6.44, 12.11], [7.2, 0.12, 5.51], [6.69, 10.43, 3.19], [14.38, 10.59, 14.28], [14.71, 6.77, 6.81], [7.34, 11.4, 11.36], [8.59, 4.01, 7.0], [13.62, 9.65, 4.7], [12.83, 10.21, 8.66], [0.96, 4.23, 1.84], [0.83, 14.06, 2.54], [11.68, 1.64, 6.22], [13.07, 12.95, 11.56], [4.08, 13.26, 4.97], [10.79, 7.07, 6.38], [0.1, 13.26, 6.76], [10.71, 13.31, 4.81], [5.82, 1.71, 11.56], [5.38, 2.17, 5.08], [1.45, 0.51, 10.48], [7.65, 12.36, 7.18], [10.04, 4.01, 11.62], [11.39, 8.1, 2.08]]}}, "density": {"method": "The volume that VASP's r²SCAN+rVV10 gave after the learned potential's quench.", "known_error": "It was about 4% under the measured density in 32 chalcogenide glasses and films.", "g_per_cm3": 5.37}, "thermal_conductivity": {"method": "Calculated by the harmonic theory of Allen and Feldman, in r²SCAN+rVV10 without spin, by our plane-wave PAW DFT code. That relaxed the cell's atoms again at its volume, to 0.003 eV/Å, and found its force constants by perturbation theory, at 300 eV and Γ. They were interpolated to 4×4×4 wavevectors, with the long-ranged forces of the Born charges. A mode's diffusivity sums its couplings to the others by the heat flux, and we gave that sum's delta function a Gaussian's standard deviation of 0.31 meV, which is four spacings of the lower half of the modes. The modes have Bose–Einstein statistics, and the structure is frozen at every temperature. Anharmonicity, the long free paths of sound waves, any electrons' heat and a film's interfaces are left out.", "known_error": "It usually reads low, and it failed its check on changes. For about 35 chalcogenide glasses and films at room temperature, it gave a median of about 0.75 of the measured value, and 0.6 to 1.15 for eight in ten. Most bulk selenides read about 0.7, as did Ge₂Sb₂Te₅, the best-measured film, while one laboratory's films and two Te-rich glasses mostly read high. It followed the changes among bulk Ge–Ga–Se glasses, but among like tellurides it did worse than assuming none. Other temperatures are unchecked, and many such glasses soften or crystallise below 600 K.", "cautions": ["Some of these results are doubtful; see the notes after them."], "at_300_k_w_per_m_k": 0.123, "along_x_y_and_z_at_300_k_w_per_m_k": [0.123, 0.139, 0.108], "by_temperature_w_per_m_k": {"100 K": 0.117, "150 K": 0.121, "200 K": 0.122, "250 K": 0.123, "300 K": 0.123, "400 K": 0.124, "500 K": 0.124, "600 K": 0.124}, "notes_on_the_results": {"cautions": ["In this cell, some interpolated modes away from Γ are imaginary, and are left out."]}}, "dielectric_response": {"method": "Perturbation theory in r²SCAN+rVV10 by our DFT code, on one shifted k-point, with the ions' part from the harmonic modes at Γ. One soft mode can dominate that part in a cell.", "known_error": "These weren't checked against measurements, and defect levels in a quenched cell's gap can inflate them. In 99 chalcogenide cells the electronic constant was a median 6% above that of a method in VASP, and the static one 9%. In this cell, the program warned that the k-points may be too few for this response.", "electronic_dielectric_constant": 17.0, "static_dielectric_constant": 36.1, "mean_born_charges_e": {"As": 0.51, "Sb": 2.91, "Te": -1.0}}, "run_times": ["r²SCAN+rVV10 relaxation, perturbation theory with a field and Allen–Feldman sums in our DFT code (98 atoms): 1,138 s on 16 vCPUs (AMD EPYC)."]}